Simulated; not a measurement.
{"formula": "K", "space_group": "Im-3m", "property": "the elastic constants, and the bulk, shear and Young's moduli, in a hybrid", "method": {"name": "small strains in a hybrid, starting from the crystal as relaxed in r²SCANh", "program": "dft", "run_in": "r²SCANh", "as_run": ["There are no reliable elastic constants in r²SCANh. The stiffness against some strain depends too strongly on the k-mesh. With 1,000 k-points on the coarse mesh in place of 729, some strain costs next to nothing, or lowers the energy."], "in_general": "The crystal is strained slightly along each independent direction, in the hybrid that relaxed it and its own magnetic order. Each cell's atoms are relaxed on a coarse k-mesh, and r²SCAN's change of stress on a fine one corrects for that, except in a magnetic or correlated insulator, or where a strain nearly closes r²SCAN's gap. The moduli are Hill's means at 0 K. The DFT code relaxes the crystal and each strained cell's atoms, and gives the stresses. Our own scripts combine them and fit the constants.", "caveats": ["Those differ slightly, which adds to the error of any difference between the runs, and can by itself fail a check."]}, "caution": "Some of these results are doubtful; see the notes after them.", "structure": {"cell": {"a": 5.351}, "sites": [["K", "2a", 0, 0, 0]], "relaxed_in": "r²SCANh", "starting_structure": "a measured one from the Crystallography Open Database"}, "values": {"bulk_modulus_in_GPa": null, "shear_modulus_in_GPa": null, "Young's_modulus_in_GPa": null}, "notes_on_the_results": {"notes": ["There are no reliable elastic constants in r²SCANh. The stiffness against some strain depends too strongly on the k-mesh. With 1,000 k-points on the coarse mesh in place of 729, some strain costs next to nothing, or lowers the energy.", "A linear fit to the stresses all the same gives, in GPa, C₁₁ = 4.1, C₁₂ = 3.2, C₄₄ = 2.8 (atoms relaxed under strains of about 2%). Hill's mean of those gives a bulk modulus of 3.5 GPa and a shear modulus of 1.4 GPa. These numbers may be far off, and don't count as results."]}, "run_times": {"this_calculation": ["r²SCAN relaxation in a fixed cell for the elastic constants (1 atom, 18×18×18 k-mesh, 1 step): 3 s on 4 vCPUs (AMD EPYC).", "r²SCAN relaxation in a fixed cell for the elastic constants, 2 runs (1 atom, 18×18×18 k-mesh, 1 step): 5 to 11 s each on 16 vCPUs (AMD EPYC).", "r²SCANh relaxation in a fixed cell for the elastic constants, 2 runs (1 atom, 9×9×9 k-mesh, 1 step): 50 to 68 s each on 16 vCPUs (AMD EPYC).", "r²SCAN single point for the elastic constants, 4 runs (1 atom): from 4 s (9×9×9 k-mesh) to 4 s (10×10×10 k-mesh) on 4 vCPUs (AMD EPYC), summing to 16 s.", "r²SCAN single point for the elastic constants, 2 runs (1 atom, 18×18×18 k-mesh): 7 s each on 4 vCPUs (AMD EPYC).", "r²SCANh single point for the elastic constants, 2 runs (1 atom, 10×10×10 k-mesh): 20 to 55 s each on 16 vCPUs.", "Together these used 58 vCPU-minutes."]}}